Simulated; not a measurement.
{"formula": "Ag6CuF8", "space_group": "C2/m", "property": "refractive index and optical absorption", "method": {"name": "r²SCAN by independent particles, moved to HSE06's gap, without excitons, local fields, phonons or spin–orbit coupling", "program": "dft", "known_error": "We have no test on magnets, and in our tests on 54 other crystals with direct gaps over 1.2 eV, it missed the refractive index measured below the gap by 3% on average."}, "notes": ["The onsets share the error of HSE06's gap. In our tests on 44 magnetic insulators of 3d metals, HSE06 missed the measured gap, mostly an edge of absorption, by 0.7 eV on average, and was usually too wide.", "The remaining notes are on the crystal's structure and ground state.", "r²SCAN can choose the wrong magnetic order, or give one to a crystal that really has none."], "caution": "Some of these results are doubtful; see the notes after them.", "structure": {"cell": {"a": 6.791, "b": 12.342, "c": 5.088, "beta": 93.37}, "sites": [["Ag", "4i", 0.3993, 0, 0.7382], ["Ag", "8j", 0.193, 0.2044, 0.2527], ["Cu", "2a", 0, 0, 0], ["F", "4h", 0, 0.3383, 0.5], ["F", "4i", 0.2324, 0, 0.2216], ["F", "8j", 0.1309, 0.1261, 0.7903]], "relaxed_in": "r²SCAN", "starting_structure": "a calculated one from the Alexandria database"}, "values": {"refractive_index_at_long_wavelengths": 1.83, "electronic_permittivity": 3.34, "refractive_index_at_589_nm": 1.89, "refractive_index_at_589_nm_by_polarisation": {"along b": 1.87, "at 13° from a": 1.89, "at 16° from c": 1.91}, "birefringence_at_long_wavelengths": 0.043, "birefringence_at_589_nm": 0.04, "abbe_number": null, "onset_of_direct_absorption_at_1_per_μm_eV": 2.91, "onset_above_band_gap_eV": 0.87, "onset_of_direct_absorption_at_10_per_μm_eV": 3.66, "direct_absorption_at_589_nm_per_μm": 0, "efficiency_of_an_ideal_solar_cell_0.5_μm_thick_by_direct_absorption_percent": 5.9}, "ground_state": {"method": "r²SCAN", "program": "dft", "energy_above_hull_meV_per_atom": 50, "magnetic_order": "ferromagnetic", "kind_of_order_is_decided_in_this_method": false}, "notes_on_the_results": {"notes": ["Every transition is moved up by 1.81 eV, which makes the least direct gap 2.13 eV, as in HSE06. The band gap in HSE06 is 2.04 eV, and without phonons nothing is absorbed between the two.", "The transition across r²SCAN's least direct gap, at Γ, is forbidden or nearly so: its Kane energy 2|p|²/m is under 0.01 eV. No transition at that point up to 3.0 eV higher has a mean Kane energy of 1 eV.", "Direct absorption that is under 1 per μm, but can still matter in a thick piece, begins at the least direct gap of 2.13 eV.", "Some polarisation reaches 1 per μm at 2.89 eV, and at 3.27 eV all of them do, a spread of 0.38 eV. The first polarisation lies along b and the last perpendicular to the bc plane, 90° apart. In between, the strongest absorption falls back to 1.5 per μm, at 3.08 eV.", "Up to 9 eV, the mean ε₂, smoothed, has peaks of 1.4 at 4.2 eV and 2.0 at 7.0 eV.", "The mean index rises by 0.0518 from 656 to 486 nm, for an Abbe number of 17.1, which doesn't count, since the crystal absorbs at or near those wavelengths.", "Sunlight (AM1.5G) offers 13.8 mA/cm² above the band gap of 2.04 eV, of which a film 500 nm thick on a mirror, with no reflection at its front, absorbs 3.7 by direct transitions. With only the radiative loss of a perfect absorber with that gap, a film's efficiency would be 5.9%. That is as uncertain as the absorption near the edge.", "The shift exceeds the gap that it corrects, so the strength of the absorption near the edge is uncertain. Where that absorption is strong, the index is uncertain too, even at long wavelengths. In a magnet one shift for all transitions is crude, and those within an ion's own shell, which colour many such crystals, are missing.", "The remaining notes are on the crystal's structure and ground state.", "The crystal's relaxation began in space group P-31m with 15 atoms in the primitive cell, and didn't keep that symmetry.", "The magnetic order is undecided, since the lowest states are too close to rank with confidence.", "Without a U, the gap in r²SCAN of a compound with moments on an open d shell can be several times too narrow."]}, "run_times": {"this_property": ["HSE06 single point with band energies (15 atoms, 36 k-points, bands at 6 k-points, spin-polarised): 66 s on 16 vCPUs (AMD EPYC).", "r²SCAN single point with independent-particle optics, 2 runs (15 atoms, 192 k-points, spin-polarised): 51 s (1 k-point for the optics, 18 empty bands) and 9.4 min (46 empty bands) on 16 vCPUs (AMD EPYC).", "Together these used 3.0 vCPU-hours."]}}